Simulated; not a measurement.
{"formula": "Ba2ZnAl7", "space_group": "P-4m2", "property": "orbital make-up of the electronic states", "method": {"name": "r²SCAN, with Löwdin's projections of the states", "program": "our DFT code", "known_error": "In our tests on 61 crystals, our DFT code and VASP agreed within 0.05 eV on a centre and 1 point on a share nine times in ten, but another choice of orbitals often changes a share by 10 to 60% of itself, and typically moves a centre by 0.1 eV, or by 0.3 for an early metal's d and 0.7 for a metal's p."}, "notes": ["Our DFT code projects the states on free atoms' orbitals, made orthogonal by Löwdin's method, and our own script averages over energy, so counts and shares are approximate.", "A shell's centre is the mean energy of the middle 80% of its filled states, over all its element's atoms, and its marks are the means around their 10% and 90% points. Its count includes its share of the bonds, so a formally empty shell has one too.", "In our tests against measurement (in arXiv:1505.05245 and arXiv:2007.11150), r²SCAN put the d states of Zn and Cd 1.6 to 3.2 eV too high.", "Energies are from the Fermi level, and states are counted down to −17 eV. A shell may have gaps between its marks, so its centre is a mean and needn't be a level. Weight in a distant band can pull a mark far out, and the centre too.", "Densities of states are of both spins, and are converged to about 5%, except beside narrow peaks and in dips. Those at the Fermi level are averaged over about 0.1 eV, so beside a steep edge they take in its tail.", "The rest of the states lies in shells that aren't named, such as most elements' outer s, or in no orbital, as between the atoms. Most metals' empty p shells aren't projected on, so their neighbours' counts and shares take in part of that weight.", "The empty d shell of Ba is projected on for the shares, and not for the counts.", "The d shell of Ba is wide enough to take in part of the neighbours' states, so its weight at the Fermi level can be too high.", "These states are calculated without spin–orbit coupling, which would split Ba 5p."], "structure": {"cell": {"a": 4.535, "c": 11.349}, "sites": [["Ba", "2g", 0, 0.5, 0.248], ["Zn", "1a", 0, 0, 0], ["Al", "1b", 0.5, 0.5, 0], ["Al", "1c", 0.5, 0.5, 0.5], ["Al", "1d", 0, 0, 0.5], ["Al", "2g", 0, 0.5, 0.6331], ["Al", "2g", 0, 0.5, 0.8732]], "relaxed_in": "r²SCAN", "starting_structure": "a calculated one from the Alexandria database"}, "values": {"filled_shells": {"Ba 5p": {"electrons_per_atom": 5.9, "centre_eV": -13.43, "lower_mark_eV": -13.6, "upper_mark_eV": -12.2}, "Zn 3d": {"electrons_per_atom": 10.0, "centre_eV": -7.32, "lower_mark_eV": -7.5, "upper_mark_eV": -7.1}, "Al 3p": {"electrons_per_atom": 2.5, "centre_eV": -2.71, "lower_mark_eV": -7.1, "upper_mark_eV": -0.6}}, "states_at_the_fermi_level_per_eV_per_atom": 0.25, "mean_states_per_eV_per_atom_in_ranges_from_the_fermi_level": {"−1.5 to 0 eV": 0.46, "−0.3 to 0 eV": 0.27, "0 to 0.3 eV": 0.24, "0 to 1.5 eV": 0.33}, "shares_at_the_fermi_level_percent": {"Al 3p": 59, "Ba 5d": 20, "the rest": 21}, "states_at_the_fermi_level_per_eV_per_atom_of_its_element": {"Ba 5d": 0.25, "Zn 3d": 0.009, "Al 3p": 0.21}}, "ground_state": {"method": "r²SCAN", "program": "our DFT code", "energy_above_hull_meV_per_atom": 10, "magnetic_order": "none"}, "notes_on_the_results": {"notes": ["Within 1.5 eV of the Fermi level the density of states, per eV and atom and averaged over about 0.1 eV, is highest (0.65) at −0.95 eV. Within 1.5 eV of the Fermi level it is lowest (0.17) at +0.35 eV."]}, "run_times": {"this_property": ["Our DFT code, r²SCAN single point with density of states, 2 runs (10 atoms, 192 k-points, 1,350-point k-mesh for the density of states): 18 to 20 s each on 16 vCPUs (AMD EPYC).", "Of these, the runs added for the analysis of the shells (methods run: r²SCAN) used 4.8 vCPU-minutes.", "Of these, the runs added for the analysis of the Fermi level (methods run: r²SCAN) used 5.3 vCPU-minutes.", "A calculation may also rest on runs that weren't added for it."]}}